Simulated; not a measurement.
{"formula": "KLaCr2O8", "space_group": "P2_1/c", "property": "relaxed structure and formation energy", "method": {"name": "r²SCAN", "program": "dft", "known_error": "On oxides and halides in our tests, it missed measured formation enthalpies by 0.07 eV per atom and volumes by 1% on average. Its competing phases and elements may have used any of our builds. Put on one zero, their energies agreed within 0.13 meV per atom in nine of ten, but about one magnetic run in fifty ended in another state."}, "notes": ["A learned potential took the relaxation's first steps, and DFT finished it. No distortion of lower symmetry was looked for, except any that an order of spins or orbitals brings, so the crystal may be unstable against one.", "The hull is built from a list of measured and predicted phases of these elements, in the same method. Most of those were relaxed by a learned potential and then loosely by DFT, which in a few left the potential's cell as it was.", "In our tests the cohesive energies of 22 transition metals missed by 0.4 eV per atom on average, and a compound carries its elements' errors in proportion.", "A label such as Cr1 counts that element's sites, in the structure's order.", "Our list of phases has no other structure of this formula, so none was compared.", "In a chromate or an alkali metal's vanadate, the gap in r²SCAN can be too wide, as four were by 15 to 23% in our tests."], "values": {"formation_energy_eV_per_atom": -2.441, "energy_above_hull_meV_per_atom": 0, "cohesive_energy_eV_per_atom": 5.31, "band_gap_eV": 2.92, "gap_is_direct": true, "least_direct_gap_eV": 2.92, "density_g_per_cm3": 3.79, "volume_Å3_per_atom": 14.99, "magnetic_order": "none", "dimensions_of_bonding": 3, "is_polar": false, "nearest_neighbours_Å": {"Cr–O": 1.6, "La–O": 2.49, "K–O": 2.73}, "neighbours": {"K": "10 O at 2.73 to 3.25 Å [1 more O at 3.87 Å]", "La": "9 O at 2.49 to 2.76 Å", "Cr1 and Cr2": "4 O at 1.60 to 1.67 Å [CrO₄ tetrahedron, angles 101 to 113°]", "O1": "1 Cr at 1.60 Å and 2 K at 2.77 and 2.82 Å", "O2": "1 Cr at 1.60 Å and 3 K (1 at 2.80, 1 at 2.98 and 1 at 3.09 Å)", "O3 and O6": "1 Cr at 1.63 to 1.64 Å, 1 La at 2.52 to 2.55 Å and 1 K at 2.73 to 2.87 Å", "O4": "1 Cr at 1.65 Å, 1 La at 2.49 Å and 2 K at 2.92 and 3.25 Å", "O5": "1 Cr at 1.66 Å, 2 La at 2.57 and 2.76 Å and 1 K at 3.02 Å", "O7 and O8": "1 Cr at 1.66 to 1.67 Å and 2 La at 2.53 to 2.57 Å"}, "shortest_distances_of_other_pairs_Å": {"La–Cr": 3.26, "K–Cr": 3.54}, "lowest_mixture_of_other_formulas": [{"formula": "La2Cr3O12", "space_group": "Fddd", "share_of_atoms": 0.708, "formation_energy_eV_per_atom": -2.494, "structure_is_by_analogy": true}, {"formula": "K2CrO4", "space_group": "Pnma", "share_of_atoms": 0.292, "formation_energy_eV_per_atom": -2.149, "structure_is_from": "the Materials Project"}], "energy_above_that_mixture_meV_per_atom": -48}, "measured": ["Measured at an unlisted temperature: a = 8.729 Å, b = 7.475 Å, c = 11.049 Å and β = 92.42° (Journal of the Chemical Society. Dalton Transactions, Inorganic Chemistry, page 1911, 1988; COD 1004023). The relaxed volume is 0.1% smaller. In the measured cell, the relaxed fractional coordinates put every atom within 0.06 Å of its measured place.", "Measured: volume 15.01 Å³/atom (diffraction)."], "structure": {"cell": {"a": 8.698, "b": 7.49, "c": 11.053, "beta": 92.63}, "sites": [["K", "4e", 0.0679, 0.1522, 0.3374], ["La", "4e", 0.4398, 0.6637, 0.655], ["Cr", "4e", 0.2152, 0.6648, 0.4107], ["Cr", "4e", 0.306, 0.1636, 0.6063], ["O", "4e", 0.0833, 0.5248, 0.3707], ["O", "4e", 0.1241, 0.1324, 0.6054], ["O", "4e", 0.1889, 0.7455, 0.0435], ["O", "4e", 0.235, 0.6817, 0.8051], ["O", "4e", 0.3526, 0.1594, 0.1908], ["O", "4e", 0.3592, 0.1874, 0.4674], ["O", "4e", 0.3828, 0.5617, 0.4374], ["O", "4e", 0.4038, 0.5012, 0.1769]], "relaxed_in": "r²SCAN", "before_relaxation": {"source": "a measured one from the Crystallography Open Database", "space_group": "P2_1/c", "cell": {"a": 8.729, "b": 7.475, "c": 11.049, "beta": 92.42}, "sites": [["K", "4e", 0.0695, 0.1526, 0.3359], ["La", "4e", 0.4404, 0.6607, 0.6564], ["Cr", "4e", 0.2147, 0.6656, 0.4116], ["Cr", "4e", 0.3059, 0.1618, 0.6061], ["O", "4e", 0.0838, 0.523, 0.3716], ["O", "4e", 0.124, 0.1281, 0.6062], ["O", "4e", 0.1862, 0.7461, 0.0463], ["O", "4e", 0.2324, 0.6791, 0.8059], ["O", "4e", 0.3513, 0.1602, 0.1928], ["O", "4e", 0.3586, 0.1891, 0.4658], ["O", "4e", 0.3884, 0.5649, 0.4375], ["O", "4e", 0.4049, 0.5043, 0.1765]]}}, "notes_on_the_results": {"notes": ["Through its 9 O, La shares edges with 3 La and 2 Cr, and corners with 5 Cr. Through its 4 O, Cr1 shares an edge with 1 La, and corners with 2 La. Through its 4 O, Cr2 shares an edge with 1 La, and corners with 3 La. That count leaves out K.", "The formation energy is relative to bcc K, double hcp La, antiferromagnetic bcc Cr and O₂ molecules.", "The relaxed crystal is itself among the listed phases, one from the Materials Project, and the Materials Project or the COD lists a sample in its space group.", "No moments survive from a start with parallel spins.", "The band gap is direct, at the zone-boundary point k = (0.5, 0, 0). The valence bands are as high at Γ, to within 0.01 eV. Here k is in the reciprocal axes of the conventional cell."]}, "run_times": {"relaxation_and_ground_state": ["The learned potential PET-OMat, first guess at the structure, which DFT may not use (48 atoms): 20 s on 4 vCPUs (AMD EPYC).", "r²SCAN single point, 2 runs (48 atoms): 19 s (60 k-points) and 21 s (18 k-points, spin-polarised) on 16 vCPUs (AMD EPYC).", "r²SCAN relaxation (48 atoms, 18 k-points, 6 steps): 20 s on 16 vCPUs (AMD EPYC).", "r²SCAN single point with band energies, 3 runs (48 atoms, 18 k-points): from 15 s (bands at 8 k-points) to 39 s (bands at 60 k-points) on 16 vCPUs (AMD EPYC), summing to 76 s.", "Together these used 38 vCPU-minutes."]}}